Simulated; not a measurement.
{"formula": "CaPd2As2", "space_group": "I4/mmm", "property": "optical response and colour of a metal", "method": {"name": "r²SCAN", "program": "dft", "known_error": "In our tests on 21 metals, its reflectance near 633 nm missed the measured one by 4 percentage points in the median, but by 19 to 28 in copper, TiN and AuAl₂, and in an earlier test by 38 in VN."}, "notes": ["The spectrum is that of independent particles, without local fields or spin–orbit coupling. The free electrons' damping isn't calculated, but taken as 0.1 eV. The transitions between bands are smeared by 0.1 eV, and their lifetimes, which would smooth peaks and dips, are left out.", "The lowest plasmon is taken as the first energy at which ε₁ rises through zero with an ε₂ under 2, or under 5 if that zero is sharp. The strongest peak of energy loss can lie far higher. Over 8 eV ε₁ often grazes zero, so the plasmon can be many eV wide, and another zero could have counted. Its energy hasn't been tested against measurement."], "structure": {"cell": {"a": 4.305, "c": 10.213}, "sites": [["Ca", "2a", 0, 0, 0], ["Pd", "4d", 0, 0.5, 0.25], ["As", "4e", 0, 0, 0.38]], "relaxed_in": "r²SCAN", "starting_structure": "a calculated one from the Materials Project"}, "values": {"unscreened_plasma_energy_of_free_electrons_eV": 4.95, "least_unscreened_plasma_energy_over_polarisations_eV": 4.4, "polarisation_of_plasmon_and_onset": "along c", "lowest_plasmon_eV": 13.97, "interband_onset_eV": null, "reflectance_percent": {"450 nm": 41, "550 nm": 48, "633 nm": 50, "650 nm": 48}, "permittivity_at_633_nm": {"ε1": -0.66, "ε2": 14}, "dip_in_reflectance": {"wavelength_nm": 460, "reflectance_percent": 40}, "interband_ε2": {"0.5 eV": 32, "0.75 eV": 20, "1 eV": 14, "1.25 eV": 11, "1.5 eV": 11, "2 eV": 13, "3 eV": 10, "5 eV": 6.2}, "plasmonic_quality_−ε1/ε2_at_633_nm": 0.05, "colour_CIELAB": {"L*": 75, "a*": 3, "b*": 6, "C*": 6}, "sunlight_absorbed_by_an_opaque_piece_percent": 48, "daylight_through_a_10_nm_film_percent": 38, "width_of_hyperbolic_range_eV": 0.16, "absorption_of_a_small_sphere_in_water_um2_per_um3": {"400 to 700 nm": 19, "700 to 1350 nm": 10}, "mean_interband_ε2_from_800_to_2500_nm": 16}, "ground_state": {"method": "r²SCAN", "program": "dft", "energy_above_hull_meV_per_atom": 15, "magnetic_order": "none"}, "notes_on_the_results": {"notes": ["A reflectance is a flat surface's at normal incidence, and the colour is that of its mirror reflection in daylight. They and ε are means over polarisations. The film is free-standing, and the sunlight is AM1.5G. The sphere is far smaller than the wavelength, and a value for a range is a mean over photon energy. The dip is the lowest clear local minimum from 390 to 750 nm, and its place is only rough.", "The crystal is so anisotropic that the film is calculated from the whole tensor of ε, and not from its mean. The film's value is the daylight that passes through flat grains which are much wider than the wavelength, averaged over all their orientations, for unpolarised light that falls face on. A single crystal 10 nm thick would pass 36 to 44%, depending on its orientation. A film whose grains are far smaller than its thickness would pass 38%, by Bruggeman's effective medium. We haven't tested either model of the grains against a measured film, and grains of a size between them can give a value outside both.", "The free electrons' plasma energy is 4.95 eV (4.4 across c and 5.9 along c). The plasmon is given for light polarised along c, where the crystal conducts best. That polarisation's ε₁ first rises through zero at 3.65 eV, but with an ε₂ of 4.2 that is too damped to count as a plasmon. With such a loss a zero counts only if its width is under a fifth of its energy, and this one's is 1.03 eV. The lowest zero that is sharp, or has little loss, is the plasmon at 13.97 eV.", "Up to 8 eV, the mean ε₂ of the transitions between bands has local peaks of 32 at 0.5 eV, 14 at 1.8 eV and 12 at 2.9 eV. For light polarised along c, the ε₂ of the transitions between bands is already over 1 at 0.3 eV, the lowest energy that is looked at, so no onset is given. A clear window, in which it stays under 1 just above the plasmon, is looked for only where the plasmon lies under 5 eV.", "At 633 nm, by axis, ε is 7.1 + 11i across c and −16 + 18i along c. Depending on the polarisation, it reflects 38% across c and 73% along c, a contrast of 34 points by the unrounded values.", "Between 0.5 and 5 eV, a small sphere of it in water absorbs with its most prominent peak at 2.63 eV, where its cross-section for each volume is 29 μm² per μm³ and ε is −3.5 + 4.3i for the polarisation that absorbs most. By 5 eV that cross-section has risen further, to 58. The sphere's plasmon needs ε₁ near −3.5 and a small ε₂.", "From 2.44 eV to 2.60 eV the crystal is hyperbolic: ε₁ is negative for one polarisation and positive for another, and in both larger in size than ε₂. The loss matters least at 2.52 eV, where ε is 8.4 + 6.5i across c and −6.4 + 4.4i along c. Its lower end is set by the positive ε₁, where ε is 5.9 + 6.0i across c. Its upper end is set by the negative ε₁, where ε is −4.1 + 4.2i along c."]}, "run_times": {"this_property": ["r²SCAN single point with independent-particle optics (5 atoms, 600 k-points, 44 empty bands): 67 s on 4 vCPUs (AMD EPYC)."]}}